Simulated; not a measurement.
{"formula": "Ca2Pd6As", "space_group": "R-3m", "property": "relaxed structure and formation energy", "method": {"name": "r²SCAN", "program": "dft", "known_error": "On alloys and other crystals with few anions or none in our tests, it missed measured formation enthalpies by 0.05 eV per atom and volumes by 1.5% on average. Its competing phases and elements may have used any of our builds. Put on one zero, their energies agreed within 0.13 meV per atom in nine of ten, but about one magnetic run in fifty ended in another state."}, "notes": ["A learned potential took the relaxation's first steps, and DFT finished it. No distortion of lower symmetry was looked for, except any that an order of spins or orbitals brings, so the crystal may be unstable against one.", "The hull is built from a list of measured and predicted phases of these elements, in the same method. Most of those were relaxed by a learned potential and then loosely by DFT, which in a few left the potential's cell as it was.", "In our tests the cohesive energies of 22 transition metals missed by 0.4 eV per atom on average, and a compound carries its elements' errors in proportion.", "The states at the Fermi level are averaged over about 0.1 eV.", "The formation energy is relative to fcc Ca, fcc Pd (ferromagnetic in r²SCAN, unlike the real metal; the moments lower that metal by about 10 meV per Pd atom) and black As (not its usual form)."], "caution": "Some of these results are doubtful; see the notes after them.", "values": {"formation_energy_eV_per_atom": -0.716, "energy_above_hull_meV_per_atom": 0, "cohesive_energy_eV_per_atom": 4.23, "band_gap_eV": 0.0, "states_at_fermi_level_per_eV_per_atom": 0.27, "unenhanced_sommerfeld_coefficient_mJ_per_K2_per_mol_of_atoms": 0.63, "density_g_per_cm3": 8.14, "volume_Å3_per_atom": 17.99, "magnetic_order": "none", "dimensions_of_bonding": 3, "is_polar": false, "nearest_neighbours_Å": {"Pd–As": 2.42, "Ca–Pd": 2.96}, "neighbours": {"Ca": "12 Pd (6 at 2.96, 3 at 3.21 and 3 at 3.32 Å)", "Pd": "1 As at 2.42 Å, 6 Pd (2 at 2.72, 2 at 2.81 and 2 at 2.96 Å) and 4 Ca (2 at 2.96, 1 at 3.21 and 1 at 3.32 Å)", "As": "6 Pd at 2.42 Å [AsPd₆ octahedron, angles 76 to 104°]"}, "shortest_distances_of_other_pairs_Å": {"Ca–Ca": 3.95}, "lowest_mixture_of_other_formulas": [{"formula": "CaPd2", "space_group": "Fd-3m", "share_of_atoms": 0.476, "formation_energy_eV_per_atom": -0.716, "structure_is_from": "the Materials Project"}, {"formula": "Ca3Pd20As6", "space_group": "Fm-3m", "share_of_atoms": 0.46, "formation_energy_eV_per_atom": -0.57, "structure_is_from": "Alexandria"}, {"formula": "CaPd2As", "space_group": "Pnma", "share_of_atoms": 0.064, "formation_energy_eV_per_atom": -0.866, "structure_is_from": "Alexandria"}], "energy_above_that_mixture_meV_per_atom": -58}, "structure": {"cell": {"a": 5.772, "c": 16.839}, "sites": [["Ca", "6c", 0, 0, 0.2703], ["Pd", "18h", 0.1622, 0.8378, 0.565], ["As", "3a", 0, 0, 0]], "relaxed_in": "r²SCAN", "before_relaxation": {"source": "a guess, made by putting other elements into another crystal's structure, and relaxing or resizing it with learned potentials", "space_group": "R-3m", "cell": {"a": 5.791, "c": 16.836}, "sites": [["Ca", "6c", 0, 0, 0.2707], ["Pd", "18h", 0.1623, 0.8377, 0.5657], ["As", "3a", 0, 0, 0]]}}, "notes_on_the_results": {"notes": ["Learned potentials relaxed some other structures of this formula and put them higher, and DFT didn't calculate them, so one may still be lower. The nearest is in space group C2/m, and is estimated to lie about 50 meV per atom higher.", "The relaxed crystal is itself among the listed phases, one built by analogy with a form of Ca₂Pd₆Si.", "No lower state came from starting with parallel spins."]}, "run_times": {"relaxation_and_ground_state": ["The learned potential PET-MAD, first guess at the structure, which DFT may not use (9 atoms): 15 s on 4 vCPUs (AMD EPYC).", "r²SCAN single point, 5 runs (9 atoms): from 8 s (4×4×4 k-mesh, spin-polarised) to 17 s (675 k-points) on 4 vCPUs (AMD EPYC), summing to 60 s.", "r²SCAN relaxation (9 atoms, 245 k-points, 5 steps): 9 s on 16 vCPUs (AMD EPYC).", "r²SCAN single point with band energies (9 atoms, 320 k-points, bands at 165 k-points): 7 s on 16 vCPUs (AMD EPYC).", "Together these used 9.3 vCPU-minutes."]}}